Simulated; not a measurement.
{"formula": "LaAg2InF8", "space_group": "P2/m", "property": "dielectric response", "method": {"name": "r²SCAN perturbation theory, at 0 K", "program": "dft"}, "notes": ["The indices and the reflectance, at normal incidence, hold well below the gap and above the vibrations, and the polarisability is by Clausius and Mossotti's relation. A single permittivity is a mean over directions, and the single index and the reflectance follow from the mean electronic permittivity. The principal indices are listed lowest first, and the birefringence is their spread.", "Tensors have x along a and y in the plane of a and b, and a Born tensor is that of the atom at its site's listed position, with a row for each direction of the field. An element's sites are numbered in the structure's order.", "The listed frequencies are harmonic, at Γ and transverse, with each degenerate set given once, and a negative one is imaginary. Stability away from Γ wasn't calculated.", "The remaining notes are on the crystal's structure and ground state.", "r²SCAN puts Cu's and Ag's filled d levels too high, so such a compound's gap is typically 1 to 2 eV too narrow, and can close."], "caution": "Some of these results are doubtful; see the notes after them.", "structure": {"cell": {"a": 3.922, "b": 7.697, "c": 5.825, "beta": 91.8}, "sites": [["Ag", "2i", 0, 0.2724, 0], ["La", "1g", 0.5, 0, 0.5], ["In", "1h", 0.5, 0.5, 0.5], ["F", "2m", 0.0046, 0, 0.7367], ["F", "2n", 0.0265, 0.5, 0.2951], ["F", "4o", 0.4772, 0.2721, 0.7172]], "relaxed_in": "r²SCAN", "starting_structure": "a calculated one from the Alexandria database"}, "values": {"static_permittivity": null, "electronic_permittivity": 2.68, "ionic_permittivity": null, "refractive_index": 1.64, "principal_refractive_indices": [1.633, 1.639, 1.64], "birefringence": 0.008, "reflectance_below_the_gap": 0.058, "electronic_polarisability_Å3_per_formula_unit": 15.1, "static_permittivity_tensor": null, "electronic_permittivity_tensor": [[2.68, 0, 0.01], [0, 2.68, 0], [0.01, 0, 2.67]], "born_charges_e": [{"site": "Ag", "mean": 1.39, "tensor": [[1.25, 0, -0.01], [0, 1.28, 0], [-0.02, 0, 1.66]]}, {"site": "La", "mean": 4.01, "tensor": [[4.28, 0, 0.02], [0, 4.28, 0], [0.03, 0, 3.47]]}, {"site": "In", "mean": 3.39, "tensor": [[3.56, 0, 0.03], [0, 3.47, 0], [0.08, 0, 3.13]]}, {"site": "F1", "mean": -1.36, "tensor": [[-1.75, 0, -0.03], [0, -1.04, 0], [-0.02, 0, -1.28]]}, {"site": "F2", "mean": -1.21, "tensor": [[-1.37, 0, -0.08], [0, -0.99, 0], [-0.07, 0, -1.26]]}, {"site": "F3", "mean": -1.26, "tensor": [[-1.02, 0, 0.05], [0.01, -1.56, -0.08], [0.03, -0.04, -1.21]]}], "infrared_active_frequencies_cm-1": [-24, 70, 73, 81, 96, 146, 180, 186, 197, 199, 220, 270, 273, 284, 305, 342, 364, 388], "permittivity_that_each_adds": null, "other_optical_frequencies_cm-1": [60, 81, 94, 100, 125, 184, 219, 241, 285, 305, 312, 316, 359, 394, 434], "highest_polar_longitudinal_frequency_cm-1": 434}, "ground_state": {"method": "r²SCAN", "program": "dft", "energy_above_hull_meV_per_atom": 71, "magnetic_order": "none"}, "notes_on_the_results": {"notes": ["The static permittivity is too unsure to count as a result. A polar vibration, at 24i cm⁻¹, is too near zero to tell whether the crystal would distort, since for such a vibration a real frequency under 24 cm⁻¹ can't be told from an imaginary one. From the electrons and the real vibrations alone, the static permittivity would be 8.72 along b, and from 7.19 to 11.5 in the plane of a and c, with a mean of 9.13. That leaves out a polar vibration that came out imaginary or at zero, so a real crystal's value may be far higher for a field along that vibration's dipole.", "The lowest optical vibration's kinetic energy is 55% F and 34% In, and the highest one's 100% F.", "By site, the lowest vibration's kinetic energy is 42% F2 and 34% In.", "The structure's symmetry forbids piezoelectricity."], "on_the_method": {"known_error": "In our tests against measurements, in r²SCAN, electronic permittivities under 5, in transition metals' compounds, were typically 10% off (4 crystals)."}}, "run_times": {"this_property": ["r²SCAN DFPT Γ-point phonons, permittivity and Born charges with their ground state (12 atoms, 84 k-points, further k-points of its own for the field's response): 64 s on 16 vCPUs (Intel Xeon)."]}}